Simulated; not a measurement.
{"formula": "RbBaYCl6", "space_group": "P-31c", "property": "band gap", "method": {"name": "HSE06, without phonons or spin–orbit coupling, but for the values that name the coupling", "program": "dft"}, "structure": {"cell": {"a": 7.643, "c": 12.353}, "sites": [["Rb", "2b", 0, 0, 0], ["Ba", "2c", "1/3", "2/3", 0.25], ["Y", "2d", "2/3", "1/3", 0.25], ["Cl", "12i", 0.0415, 0.3883, 0.6293]], "relaxed_in": "r²SCAN+rVV10", "starting_structure": "a calculated one from the Alexandria database"}, "values": {"band_gap_eV": 6.65, "gap_type": "indirect", "valence_top_at": "Γ", "conduction_bottom_at": "M", "least_direct_gap_eV": 6.72, "least_direct_gap_at": "M", "band_gap_with_spin_orbit_eV": 6.64}, "ground_state": {"method": "r²SCAN+rVV10", "program": "dft", "energy_above_hull_meV_per_atom": 82, "band_gap_eV": 5.73, "magnetic_order": "none"}, "notes_on_the_results": {"notes": ["The gap with spin–orbit coupling is HSE06's, less the 0.01 eV that the coupling takes from the gap in r²SCAN on this structure."], "on_the_method": {"known_error": "In our tests on 19 halides to which it gave over 6 eV, HSE06 was 2 eV narrower than the measured gap on average."}}, "run_times": {"this_property": ["HSE06 single point with band energies (18 atoms, 12 k-points, bands at 3 k-points): 53 s on 16 vCPUs (Intel Xeon).", "r²SCAN single point, 2 runs (18 atoms): 11 s (18 k-points) and 18 s (75 k-points) on 4 vCPUs (Intel Xeon).", "r²SCAN single point with band energies (18 atoms, 18 k-points, bands at 25 k-points): 11 s on 16 vCPUs (Intel Xeon).", "r²SCAN single point with band energies (18 atoms, 18 k-points, bands at 15 k-points): 23 s on 4 vCPUs (Intel Xeon).", "r²SCAN+SOC single point with band energies (18 atoms, 18 k-points, with a search for the band edges over many further k-points): 12 s on 16 vCPUs (AMD EPYC).", "Together these used 24 vCPU-minutes.", "Of these, the runs added for a study of the band edges with spin–orbit coupling (methods run: r²SCAN, r²SCAN+SOC) used 9.6 vCPU-minutes.", "A calculation may also rest on runs that weren't added for it."]}}